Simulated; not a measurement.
{"formula": "Sr2Bi2O2S3", "space_group": "C2/m", "property": "point defect", "of": {"defect": "S on O's site"}, "method": {"name": "HSE06 supercell at one k-point, with the atoms held where r²SCAN left them after a search in PBEsol, and corrected for its size", "program": "VASP 6.6.1, with our DFT code for the band gap and the permittivities, and pydefect 0.10.1 for the correction"}, "notes": ["Charges from +2 to −2 were calculated, in a supercell of 54 atoms whose images lie 10.0 Å apart. There, at one mean-value k-point, away from Γ, VASP relaxed 17 defect structures with PBEsol, and then, with r²SCAN, the best at each charge that the defect held. A relaxation stops, often at its first step in the second functional, once it is predicted to gain under 4 meV more in the first or 8 meV in the second, and that gain is counted. One that runs out of steps may have up to 50 meV left. The size correction (after Kumagai and Oba) uses a static permittivity of 12 to 109 by axis.", "An electron that might trap itself beside it wasn't sought. Only the nearest neighbours are listed, so longer bonds may be left out.", "The remaining notes are on the crystal's structure and ground state.", "Without spin–orbit coupling, the gap in r²SCAN of a compound of Pb, Bi or Po can be far wider than the real one, as it is in PbTe and Bi₂Te₃.", "With spin–orbit coupling a gap in r²SCAN is usually too narrow, so it needn't be nearer the real one than the gap without."], "values": {"host_band_gap_eV": 2.08, "stable_charges": null, "transition_levels": [{"charges": "+2/0", "above_valence_band_eV": null, "below_conduction_band_eV": null}, {"charges": "0/-2", "above_valence_band_eV": null, "below_conduction_band_eV": null}]}, "structure": {"cell": {"a": 13.143, "b": 3.981, "c": 9.514, "beta": 124.19}, "sites": [["Sr", "4i", 0.0981, 0, 0.3913], ["Bi", "4i", 0.3079, 0, 0.8642], ["O", "4i", 0.313, 0, 0.6509], ["S", "2a", 0, 0, 0], ["S", "4i", 0.3705, 0, 0.2865]], "relaxed_in": "r²SCAN", "starting_structure": "a calculated one, made by putting other elements into a structure from the Materials Project or the Crystallography Open Database and relaxing it with the learned potential PET-OMat"}, "ground_state": {"method": "r²SCAN", "program": "our DFT code", "energy_above_hull_meV_per_atom": 0, "magnetic_order": "none"}, "notes_on_the_results": {"notes": ["VASP then ran HSE06 on three of the defect's structures and on the perfect cell, with the atoms held. Those are the states that were stable in r²SCAN or might become so, and the hybrid hasn't tested any other charge. The valence-band top is the perfect cell's highest level, moved by r²SCAN's step from its k-point to the true top, and the gap of 2.1 eV is HSE06's by our DFT code. These values leave out spin–orbit coupling, which narrows the ground state's gap by 0.47 eV.", "As the Fermi level rises through the gap, the defect's charge seems to go from +2 to 0, then −2. (+2/0) isn't settled, and came out 0.49 eV above the valence-band top and 1.59 eV below the conduction-band bottom. It takes more than one electron at once, and there the charge +1 lies at most 0.49 eV higher (which is what a free hole adds to the charge of 0), so the size of any negative U isn't known. (0/−2) isn't settled: at a charge of −1, its hole might trap itself in so polar a crystal, and no distortion that would trap it was calculated. Whatever that state's energy, the charges 0 and −2 cross 1.86 eV above the valence-band top and 0.22 eV below the conduction-band bottom. The charge of 0 may not be stable at all, since the state at a charge of −1 may lie lower.", "Counting from the valence-band top, the study from r²SCAN's energies, in the same gap, has (+2/0) at 0.35 eV; (0/−2) unsettled at 1.83 eV.", "At a charge of 0, it has 1 Bi at 2.44 Å and 3 Sr at 2.77 Å, where O had 1 Bi at 2.07 Å and 3 Sr at 2.45 to 2.50 Å. At a charge of −2, it has 1 Bi at 2.54 Å and 3 Sr at 2.81 to 2.84 Å, where O had 1 Bi at 2.07 Å and 3 Sr at 2.45 to 2.50 Å, and lies 0.4 Å off the site, and one Bi atom has moved 0.8 Å away from the defect's site. At a charge of +2, it has 1 Bi at 2.42 Å and 3 Sr at 2.79 to 2.82 Å, where O had 1 Bi at 2.07 Å and 3 Sr at 2.45 to 2.50 Å, and 2 S atoms have moved 0.7 Å off their sites, and two S have formed a bond of 2.15 Å."], "on_the_method": {"known_error": "This sort of defect wasn't checked systematically, but donors' levels deeper than 0.1 eV were 0.3 eV from measured ones on average, and anion vacancies' 0.5 eV."}}, "run_times": {"this_property": ["Our DFT code, r²SCAN single point (9 atoms, 48 k-points): 7 s on 4 vCPUs (AMD EPYC).", "Our DFT code, HSE06 single point with band energies (9 atoms, 54 k-points, bands at 4 k-points): 1.7 min on 16 vCPUs (Intel Xeon).", "Our DFT code, r²SCAN single point with band energies (9 atoms, 108 k-points, bands at 4 k-points): 9 s on 4 vCPUs (Intel Xeon 6975P-C).", "Our DFT code, r²SCAN DFPT Γ-point phonons, permittivity and Born charges with their ground state (9 atoms, 81 k-points, further k-points of its own for the field's response): 54 s on 16 vCPUs (AMD EPYC).", "Our DFT code, r²SCAN DFPT Γ-point phonons with their ground state (9 atoms, 300 k-points): 41 s on 16 vCPUs (AMD EPYC).", "pydefect, finite-size charge corrections, 20 runs: 1 to 8 s each on 4 vCPUs (AMD EPYC), summing to 48 s.", "Its runs, timed or not, include those on the perfect crystal, and the semilocal search for the defect's structures."]}}